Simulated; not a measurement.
{"formula": "Pb4SeBr6", "space_group": "Imm2", "property": "Pockels effect", "method": {"name": "r²SCAN perturbation theory for χ⁽²⁾, the Raman tensors and the Born charges, and r²SCAN+rVV10 finite displacements for the vibrations at Γ, in a clamped cell at 0 K and at low optical frequency", "program": "The DFT code, with our own scripts for combining those by Veithen, Gonze and Ghosez's formula", "known_error": "In our tests of χ⁽²⁾, from which the electrons' part follows, on 17 crystals with gaps over 1.5 eV in r²SCAN, a main entry was typically 15% from the one measured with infrared light and at worst 3 times it, in NaNO₂, and small entries were far rougher."}, "notes": ["The electrons' response keeps r²SCAN's own gap, which is about 2.4 eV on its k-mesh, though a mesh can miss the band edges. The electrons' part of r doesn't rest on the vibrations, and is given for its own best directions.", "Where a cation has a lone pair, as Pb, Bi and Sn can, r²SCAN can greatly overstate the polar distortion, as it did in PbTiO₃ and Sn₂P₂S₆.", "The values leave out spin–orbit coupling.", "The remaining notes are on the crystal's structure and ground state.", "Without spin–orbit coupling, the gap in r²SCAN+rVV10 of a halide of Tl or Pb is typically about 10% too narrow.", "With spin–orbit coupling a gap in r²SCAN+rVV10 is usually too narrow, so it needn't be nearer the real one than the gap without."], "structure": {"cell": {"a": 4.332, "b": 15.765, "c": 9.859}, "sites": [["Pb", "2a", 0, 0, 0], ["Pb", "2b", 0, 0.5, 0.0315], ["Pb", "4d", 0, 0.2452, 0.7776], ["Se", "2a", 0, 0, 0.7147], ["Br", "4d", 0, 0.1189, 0.2949], ["Br", "4d", 0, 0.3102, 0.078], ["Br", "4d", 0, 0.3629, 0.4687]], "relaxed_in": "r²SCAN+rVV10", "starting_structure": "a calculated one from the Materials Project"}, "values": {"largest_r_pm_per_V": null, "largest_n3r_pm_per_V": null, "largest_n3r_over_the_permittivity_along_the_field_pm_per_V": null, "largest_electrons_part_pm_per_V": 0.94, "refractive_indices_for_light_polarised": {"along a": 2.55, "along b": 2.453, "along c": 2.438}}, "ground_state": {"method": "r²SCAN+rVV10", "program": "dft", "energy_above_hull_meV_per_atom": 28, "magnetic_order": "none"}, "notes_on_the_results": {"notes": ["No r is given. A vibration at Γ is imaginary, at 28i cm⁻¹, so in r²SCAN+rVV10 the crystal would distort, unless zero-point motion or heat holds it. The ions' response is given only at a minimum. That vibration's kinetic energy is 55% Se, 27% Pb and 18% Br. Moving the atoms along the vibration at 28i cm⁻¹ would lower the space group to Cm."]}, "run_times": {"this_property": ["r²SCAN DFPT Raman tensors and χ⁽²⁾ with their ground state (11 atoms, 60 k-points, further k-points of its own for the field's response): 1.9 min on 16 vCPUs (AMD EPYC).", "r²SCAN+rVV10 finite-difference Γ-point phonons with their ground state (11 atoms, 60 k-points): 86 s on 16 vCPUs (AMD EPYC).", "r²SCAN DFPT permittivity and Born charges with their ground state (11 atoms, 60 k-points, further k-points of its own for the field's response): 33 s on 16 vCPUs (AMD EPYC).", "Together these used 62 vCPU-minutes."]}}